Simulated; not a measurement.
{"material": "RuAl(110) on Al₂O₃(01−12) (corundum structure)", "family": "metal films on oxides and halides", "design": {"metal": "RuAl(110)", "substrate": "Al2O3(01-12)"}, "interface": "RuAl(110) on Al₂O₃(01−12) (corundum structure)", "metal_structure": "caesium chloride", "model": "A clean film on a clean face, at 0 K. It is strained to a common cell with at least six of its atoms to a layer, and never to a smaller one or a multiple of that, even where the two lattices match, so it usually meets the face at many different sites. The work of adhesion is the work to part them, or twice the metal's surface energy if that is less. The contact angle follows from it by the Young–Dupré equation.", "method": "r²SCAN+rVV10 with PAW at 450 eV, in the DFT code. The learned potential PET-MAD searched for the face's reconstruction and the film's placing, and DFT relaxed the lowest that it found, with the ceramic's lower half held and the film's outer layers rigid. There is no dipole correction. Each material's crystal and surface energy, and an insulator's band edges, were calculated once beforehand, and aren't among this design's timed runs.", "check_against_measurements": {"summary": "The work of adhesion was compared with published wetting, mostly read at second hand (Harding 1970, Ogino 1973, Li 1992, Gladkikh 2015, and others). Nearly all is of liquid drops, whose works were divided by 0.78, the median ratio of the liquids' measured tensions to the calculated surface energies. On 46 pairs, changes were 0.73 J/m² off, against 0.84 for predicting none, but changes of substrate alone were no better than predicting none, and Fe, Co and Ni on silica came out about 1 J/m² too low. So the least change is supported only for a change of metal. A single contact angle, fitted to all pairs, does better, at 0.60. Pairs that reacted in the laboratory were left out, though some are allowed here, such as Ti on MgO. The angle was not scored, and the height and the barrier are unchecked. Three pairs that were found later, on Y₂O₃ and BaTiO₃, were missed by 0.4 to 0.6 J/m², and leave those figures nearly as they are. Only 16 of the listed crystals were compared, so the rest are unchecked, as are films of Sb, Bi and compounds.", "properties": {"work of adhesion": {"bar": "missed, with an error in a change of 0.73 J/m² where at most 0.45 was allowed, and 73% of signs right where 80% were needed", "least_change_taken_as_resolved": "0.8 J/m²"}}, "failed": {"a work of adhesion's change between two substrates": "an error in a change of 0.68 J/m², against a bar of 0.45 and 0.60 for predicting no change"}}, "warnings": ["The film is perfectly ordered, and none of its elements is let gather at a face. Its contact angle is only formal."], "work_of_adhesion_J_per_m2": 1.35, "work_to_part_J_per_m2": 1.35, "work_to_part_before_sides_relax_J_per_m2": 1.86, "work_to_part_by_PET_MAD_J_per_m2": 1.12, "given_back_as_sides_relax_J_per_m2": {"film": 0.11, "ceramic": 0.4}, "contact_angle_degrees": 120, "metal_surface_energy_J_per_m2": 2.7, "ceramic_surface_energy_mean_of_both_faces_J_per_m2": 2.17, "first_layer_above_highest_ceramic_atom_angstrom": 2.04, "first_layer_to_nearest_ceramic_atom": {"Al–O": {"least_angstrom": 2.0, "mean_angstrom": 2.65, "film_atoms": 6, "film_atoms_near_the_least": 2, "near_means_within_angstrom": 0.35}, "Al–Al": {"least_angstrom": 2.69, "mean_angstrom": 2.89, "film_atoms": 6, "film_atoms_near_the_least": 5, "near_means_within_angstrom": 0.35}, "Ru–O": {"least_angstrom": 2.17, "mean_angstrom": 2.62, "film_atoms": 6, "film_atoms_near_the_least": 3, "near_means_within_angstrom": 0.35}, "Ru–Al": {"least_angstrom": 2.63, "mean_angstrom": 2.78, "film_atoms": 6, "film_atoms_near_the_least": 6, "near_means_within_angstrom": 0.35}}, "in_the_top_angstrom_of_a_cell_of_the_bare_face": "4 O and 2 Al", "area_angstrom2": 73.0, "film_principal_strains": [-0.007, -0.0225], "angle_as_laid_between_film_shortest_in_plane_bond_and_face_shortest_repeat_degrees": 19.8, "k_mesh": [5, 2, 1], "electron_barrier_with_HSE06_edges_eV": 4.08, "ceramic_HSE06_gap_on_its_mesh_eV": 8.16, "barrier_range_over_the_middle_atoms_eV": 0.24, "barrier_definition": "The bulk's HSE06 conduction edge, lined up on the electrostatic potential at the slab's middle atoms, less the slab's r²SCAN+rVV10 Fermi level. The range is the span of those atoms' line-ups. That span is between single sites of a thin, relaxed slab, and isn't the mean's error. In 173 test designs the innermost atoms alone moved the mean by at most about 0.25 eV.", "bulk_HSE06_and_r2SCAN_edges_seconds_on_16_CPUs": 27, "crystals": ["RuAl is indexed in Pm-3m, with a = 2.977 Å, as DFT relaxed it. It started from the Crystallography Open Database's entry 1527371, which PET-MAD relaxed first."], "structure_relaxed_by_PET_MAD": {"cell_angstrom": [[0.0, 5.12, 0.0], [-14.256, 0.0, 0.0], [0.0, 0.0, 28.451]], "elements": ["O", "O", "O", "O", "O", "O", "Al", "Al", "Al", "Al", "Al", "Al", "O", "O", "O", "O", "O", "O", "Al", "Al", "Al", "Al", "Al", "Al", "O", "O", "O", "O", "O", "O", "O", "O", "O", "O", "O", "O", "Al", "Al", "Al", "Al", "Al", "Al", "O", "O", "O", "O", "O", "O", "Al", "Al", "Al", "Al", "Al", "Al", "O", "O", "O", "O", "O", "O", "O", "O", "O", "O", "O", "O", "Al", "Al", "Al", "Al", "Al", "Al", "O", "O", "O", "O", "O", "O", "Al", "Al", "Al", "Al", "Al", "Al", "O", "O", "O", "O", "O", "O", "Al", "Al", "Al", "Al", "Al", "Al", "Ru", "Ru", "Ru", "Ru", "Ru", "Ru", "Al", "Al", "Al", "Al", "Al", "Al", "Ru", "Ru", "Ru", "Ru", "Ru", "Ru", "Al", "Al", "Al", "Al", "Al", "Al", "Ru", "Ru", "Ru", "Ru", "Ru", "Ru", "Al", "Al", "Al", "Al", "Al", "Al", "Ru", "Ru", "Ru", "Ru", "Ru", "Ru"], "positions_angstrom": [[-7.894, 4.013, 5.5], [-3.142, 4.013, 5.5], [-12.646, 4.013, 5.5], [-8.739, 1.453, 5.5], [-3.987, 1.453, 5.5], [-13.491, 1.453, 5.5], [-7.263, 0.559, 5.905], [-2.511, 0.559, 5.905], [-12.015, 0.559, 5.905], [-9.37, 3.12, 5.905], [-4.618, 3.12, 5.905], [-14.122, 3.12, 5.905], [-5.682, 4.595, 6.42], [-0.93, 4.595, 6.42], [-10.434, 4.595, 6.42], [-6.199, 2.035, 6.42], [-1.447, 2.035, 6.42], [-10.951, 2.035, 6.42], [-7.113, 3.477, 7.186], [-2.361, 3.477, 7.186], [-11.865, 3.477, 7.186], [-9.52, 0.916, 7.186], [-4.768, 0.916, 7.186], [-0.016, 0.916, 7.186], [-7.862, 0.176, 7.635], [-3.11, 0.176, 7.635], [-12.614, 0.176, 7.635], [-8.772, 2.736, 7.635], [-4.019, 2.736, 7.635], [-13.524, 2.736, 7.635], [-5.49, 1.002, 8.912], [-0.738, 1.002, 8.912], [-10.242, 1.002, 8.912], [-6.391, 3.562, 8.912], [-1.639, 3.562, 8.912], [-11.143, 3.562, 8.912], [-9.502, 2.791, 9.304], [-4.75, 2.791, 9.304], [-14.254, 2.791, 9.304], [-7.13, 0.23, 9.304], [-2.378, 0.23, 9.304], [-11.882, 0.23, 9.304], [-8.048, 1.672, 9.998], [-3.296, 1.672, 9.998], [-12.8, 1.672, 9.998], [-8.584, 4.233, 9.998], [-3.832, 4.233, 9.998], [-13.336, 4.233, 9.998], [-9.51, 0.547, 10.682], [-4.748, 0.561, 10.697], [-14.256, 0.557, 10.704], [-7.126, 3.11, 10.684], [-2.372, 3.125, 10.708], [-11.888, 3.113, 10.697], [-5.48, 2.357, 11.073], [-0.73, 2.351, 11.093], [-10.241, 2.336, 11.062], [-6.396, 4.905, 11.07], [-1.644, 4.919, 11.087], [-11.152, 4.897, 11.073], [-7.855, 3.155, 12.378], [-3.08, 3.24, 12.413], [-12.6, 3.179, 12.408], [-8.777, 0.621, 12.382], [-4.042, 0.66, 12.397], [-13.544, 0.613, 12.408], [-7.134, 4.978, 12.762], [-2.407, 5.034, 12.795], [-11.907, 4.959, 12.779], [-9.5, 2.396, 12.747], [-4.716, 2.474, 12.77], [0.019, 2.416, 12.809], [-5.693, 3.875, 13.527], [-0.932, 3.862, 13.588], [-10.423, 3.819, 13.497], [-6.224, 1.306, 13.518], [-1.435, 1.318, 13.579], [-10.923, 1.26, 13.509], [-7.156, 2.768, 14.156], [-2.385, 2.826, 14.261], [-11.834, 2.738, 14.238], [-9.487, 0.164, 14.152], [-4.796, 0.288, 14.222], [-14.238, 0.202, 14.225], [-7.947, 4.416, 14.439], [-3.178, 4.576, 14.564], [-12.632, 4.478, 14.538], [-8.702, 1.838, 14.58], [-3.973, 1.984, 14.463], [-13.44, 1.922, 14.528], [-3.524, 4.81, 16.52], [-1.177, 6.647, 16.714], [-5.892, 8.349, 16.722], [-10.662, 5.006, 16.747], [-8.295, 6.761, 16.517], [-13.04, 8.431, 16.657], [-3.564, 7.384, 16.568], [-1.162, 4.082, 16.56], [-5.884, 5.772, 16.64], [-10.675, 7.59, 16.613], [-8.241, 4.224, 16.54], [-13.047, 5.856, 16.469], [-4.733, 6.653, 18.738], [-2.344, 8.349, 18.709], [-7.094, 4.972, 18.734], [-11.857, 6.676, 18.688], [-9.474, 8.414, 18.724], [-14.219, 4.988, 18.679], [-2.365, 5.784, 18.72], [-14.224, 7.537, 18.713], [-4.706, 4.092, 18.73], [-9.446, 5.849, 18.732], [-7.128, 7.54, 18.73], [-11.858, 4.127, 18.728], [-3.535, 4.965, 20.846], [-1.159, 6.672, 20.846], [-5.911, 8.379, 20.846], [-10.663, 4.965, 20.846], [-8.287, 6.672, 20.846], [-13.039, 8.379, 20.846], [-3.535, 7.526, 20.846], [-1.159, 4.112, 20.846], [-5.911, 5.819, 20.846], [-10.663, 7.526, 20.846], [-8.287, 4.112, 20.846], [-13.039, 5.819, 20.846], [-4.723, 6.672, 22.951], [-2.347, 8.379, 22.951], [-7.099, 4.965, 22.951], [-11.851, 6.672, 22.951], [-9.475, 8.379, 22.951], [-14.227, 4.965, 22.951], [-2.347, 5.819, 22.951], [-14.227, 7.526, 22.951], [-4.723, 4.112, 22.951], [-9.475, 5.819, 22.951], [-7.099, 7.526, 22.951], [-11.851, 4.112, 22.951]]}, "structure_relaxed_by_DFT": {"cell_angstrom": [[0.0, 5.12, 0.0], [-14.256, 0.0, 0.0], [0.0, 0.0, 28.451]], "elements": ["O", "O", "O", "O", "O", "O", "Al", "Al", "Al", "Al", "Al", "Al", "O", "O", "O", "O", "O", "O", "Al", "Al", "Al", "Al", "Al", "Al", "O", "O", "O", "O", "O", "O", "O", "O", "O", "O", "O", "O", "Al", "Al", "Al", "Al", "Al", "Al", "O", "O", "O", "O", "O", "O", "Al", "Al", "Al", "Al", "Al", "Al", "O", "O", "O", "O", "O", "O", "O", "O", "O", "O", "O", "O", "Al", "Al", "Al", "Al", "Al", "Al", "O", "O", "O", "O", "O", "O", "Al", "Al", "Al", "Al", "Al", "Al", "O", "O", "O", "O", "O", "O", "Al", "Al", "Al", "Al", "Al", "Al", "Ru", "Ru", "Ru", "Ru", "Ru", "Ru", "Al", "Al", "Al", "Al", "Al", "Al", "Ru", "Ru", "Ru", "Ru", "Ru", "Ru", "Al", "Al", "Al", "Al", "Al", "Al", "Ru", "Ru", "Ru", "Ru", "Ru", "Ru", "Al", "Al", "Al", "Al", "Al", "Al", "Ru", "Ru", "Ru", "Ru", "Ru", "Ru"], "positions_angstrom": [[-7.894, 4.013, 5.5], [-3.142, 4.013, 5.5], [-12.646, 4.013, 5.5], [-8.739, 1.453, 5.5], [-3.987, 1.453, 5.5], [-13.491, 1.453, 5.5], [-7.263, 0.559, 5.905], [-2.511, 0.559, 5.905], [-12.015, 0.559, 5.905], [-9.37, 3.12, 5.905], [-4.618, 3.12, 5.905], [-14.122, 3.12, 5.905], [-5.682, 4.595, 6.42], [-0.93, 4.595, 6.42], [-10.434, 4.595, 6.42], [-6.199, 2.035, 6.42], [-1.447, 2.035, 6.42], [-10.951, 2.035, 6.42], [-7.113, 3.477, 7.186], [-2.361, 3.477, 7.186], [-11.865, 3.477, 7.186], [-9.52, 0.916, 7.186], [-4.768, 0.916, 7.186], [-0.016, 0.916, 7.186], [-7.862, 0.176, 7.635], [-3.11, 0.176, 7.635], [-12.614, 0.176, 7.635], [-8.772, 2.736, 7.635], [-4.019, 2.736, 7.635], [-13.524, 2.736, 7.635], [-5.49, 1.002, 8.912], [-0.738, 1.002, 8.912], [-10.242, 1.002, 8.912], [-6.391, 3.562, 8.912], [-1.639, 3.562, 8.912], [-11.143, 3.562, 8.912], [-9.502, 2.791, 9.304], [-4.75, 2.791, 9.304], [-14.254, 2.791, 9.304], [-7.13, 0.23, 9.304], [-2.378, 0.23, 9.304], [-11.882, 0.23, 9.304], [-8.048, 1.672, 9.998], [-3.296, 1.672, 9.998], [-12.8, 1.672, 9.998], [-8.584, 4.233, 9.998], [-3.832, 4.233, 9.998], [-13.336, 4.233, 9.998], [-9.512, 0.547, 10.683], [-4.752, 0.557, 10.693], [-14.26, 0.554, 10.695], [-7.129, 3.108, 10.684], [-2.374, 3.122, 10.702], [-11.891, 3.113, 10.699], [-5.487, 2.353, 11.065], [-0.732, 2.351, 11.077], [-10.246, 2.334, 11.056], [-6.401, 4.902, 11.063], [-1.648, 4.915, 11.077], [-11.151, 4.897, 11.072], [-7.873, 3.154, 12.369], [-3.092, 3.23, 12.389], [-12.605, 3.175, 12.398], [-8.781, 0.624, 12.38], [-4.053, 0.652, 12.382], [-13.549, 0.611, 12.381], [-7.136, 4.979, 12.757], [-2.421, 5.018, 12.782], [-11.911, 4.963, 12.779], [-9.522, 2.399, 12.745], [-4.723, 2.46, 12.761], [0.012, 2.41, 12.79], [-5.703, 3.869, 13.505], [-0.944, 3.854, 13.564], [-10.43, 3.824, 13.499], [-6.23, 1.306, 13.506], [-1.451, 1.308, 13.532], [-10.926, 1.272, 13.508], [-7.174, 2.772, 14.115], [-2.399, 2.812, 14.217], [-11.878, 2.75, 14.237], [-9.483, 0.165, 14.131], [-4.786, 0.283, 14.208], [-14.248, 0.197, 14.173], [-7.945, 4.422, 14.431], [-3.184, 4.564, 14.521], [-12.644, 4.507, 14.498], [-8.707, 1.844, 14.592], [-3.978, 1.984, 14.44], [-13.468, 1.908, 14.491], [-3.498, 4.772, 16.487], [-1.15, 6.628, 16.746], [-5.869, 8.338, 16.745], [-10.638, 5.046, 16.776], [-8.246, 6.771, 16.533], [-12.985, 8.43, 16.751], [-3.533, 7.348, 16.573], [-1.124, 4.065, 16.618], [-5.866, 5.76, 16.687], [-10.604, 7.636, 16.611], [-8.217, 4.24, 16.576], [-13.016, 5.863, 16.437], [-4.699, 6.654, 18.77], [-2.324, 8.328, 18.735], [-7.069, 4.966, 18.784], [-11.829, 6.69, 18.706], [-9.444, 8.432, 18.768], [-14.186, 4.985, 18.714], [-2.34, 5.765, 18.75], [-14.195, 7.527, 18.747], [-4.672, 4.092, 18.758], [-9.422, 5.865, 18.758], [-7.101, 7.539, 18.761], [-11.822, 4.141, 18.761], [-3.512, 4.968, 20.865], [-1.135, 6.675, 20.865], [-5.888, 8.382, 20.865], [-10.64, 4.968, 20.865], [-8.264, 6.675, 20.865], [-13.016, 8.382, 20.865], [-3.511, 7.529, 20.866], [-1.135, 4.115, 20.866], [-5.888, 5.822, 20.866], [-10.64, 7.529, 20.866], [-8.264, 4.115, 20.866], [-13.016, 5.822, 20.866], [-4.7, 6.675, 22.97], [-2.324, 8.382, 22.97], [-7.076, 4.968, 22.97], [-11.828, 6.675, 22.97], [-9.452, 8.382, 22.97], [-14.204, 4.968, 22.97], [-2.323, 5.822, 22.971], [-14.204, 7.529, 22.971], [-4.7, 4.115, 22.971], [-9.452, 5.822, 22.971], [-7.076, 7.529, 22.971], [-11.828, 4.115, 22.971]]}, "run_times": ["search of a film's placings with PET-MAD (138 atoms): 145 s on 16 vCPUs (AMD EPYC).", "r²SCAN+rVV10 relaxation of a slab, 5 runs (48 to 138 atoms): 46 to 185 s each on 16 vCPUs (AMD EPYC, Intel Xeon).", "r²SCAN+rVV10 levels of a slab (138 atoms): 66 s on 16 vCPUs (AMD EPYC)."]}